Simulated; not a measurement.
{"formula": "MgIrGe2", "space_group": "Cmcm", "property": "Bader charges", "method": {"name": "r²SCAN, with Bader's analysis of the density", "program": "our DFT code", "known_error": "In our tests on over 100 crystals, our DFT code's and VASP's mean charges of an element differed by 0.01 e in the median, and by about 0.3 e at most, in perchlorates, where our DFT code's match a calculation with all the electrons."}, "notes": ["A Bader charge is not an oxidation state: in a salt it's usually smaller, and in an alloy it also counts how the atoms share the space.", "Our own script averages the atoms' charges, and gives any maximum of the density on a bond between two like atoms of a non-metal or metalloid to those atoms.", "Electrons between the atoms, as in an electride, count as an atom's unless the density has a maximum there.", "The values leave out spin–orbit coupling."], "values": {"mean_charges_e": {"Mg": 1.62, "Ir": -1.64, "Ge": 0.01}, "mean_basin_volumes_Å3": {"Mg": 6.0, "Ir": 24.6, "Ge": 18.0}}, "structure": {"cell": {"a": 3.837, "b": 9.271, "c": 7.485}, "sites": [["Mg", "4c", 0, 0.0724, 0.25], ["Ir", "4c", 0, 0.787, 0.25], ["Ge", "8f", 0, 0.3603, 0.0415]], "relaxed_in": "r²SCAN", "starting_structure": "a calculated one from the Alexandria database"}, "ground_state": {"method": "r²SCAN", "program": "our DFT code", "energy_above_hull_meV_per_atom": 11, "magnetic_order": "none"}, "run_times": {"this_property": ["Our DFT code, r²SCAN single point with Bader charges (8 atoms, 800 k-points): 34 s on 4 vCPUs (AMD EPYC)."]}}